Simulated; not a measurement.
{"formula": "LiGa(SeO4)2", "space_group": "C2/m", "property": "Bader charges", "method": {"name": "r²SCAN, with Bader's analysis of the density", "program": "our DFT code", "known_error": "In our tests on over 100 crystals, our DFT code's and VASP's mean charges of an element differed by 0.01 e in the median, and by about 0.3 e at most, in perchlorates, where our DFT code's match a calculation with all the electrons."}, "notes": ["Sites are numbered by element in the order of the structure's list, and are given only where an element's atoms differ by 0.05 e or more.", "A Bader charge is not an oxidation state: in a salt it's usually smaller, and in an alloy it also counts how the atoms share the space.", "Our own script averages the atoms' charges, and gives any maximum of the density on a bond between two like atoms of a non-metal or metalloid to those atoms.", "The remaining notes are on the crystal's structure and ground state.", "The gap in r²SCAN is typically 20 to 30% too narrow, by our tests."], "values": {"mean_charges_e": {"Li": 0.92, "Ga": 2.1, "Se": 3.01, "O": -1.13}, "charges_of_unlike_sites_e": {"O1": -1.08, "O2": -1.13, "O3": -1.16}, "mean_basin_volumes_Å3": {"Li": 3.3, "Ga": 6.9, "Se": 8.1, "O": 14.5}}, "structure": {"cell": {"a": 8.071, "b": 5.388, "c": 6.548, "beta": 92.1}, "sites": [["Li", "2a", 0, 0, 0], ["Ga", "2c", 0, 0, 0.5], ["Se", "4i", 0.3479, 0, 0.2627], ["O", "4i", 0.2437, 0, 0.05], ["O", "4i", 0.2368, 0, 0.4697], ["O", "8j", 0.0279, 0.2519, 0.7236]], "relaxed_in": "r²SCAN", "starting_structure": "a calculated one, made by putting other elements into a structure from the Materials Project or the Crystallography Open Database and relaxing it with the learned potential PET-OMat"}, "ground_state": {"method": "r²SCAN", "program": "our DFT code", "energy_above_hull_meV_per_atom": 2, "magnetic_order": "none"}, "run_times": {"this_property": ["Our DFT code, r²SCAN single point with Bader charges (12 atoms, 288 k-points): 31 s on 4 vCPUs (Intel Xeon)."]}}